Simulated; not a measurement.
{"formula": "Ca3Si3O8(OH)2", "space_group": "P-1", "property": "point defect", "of": {"defect": "O vacancy", "site": ["O", "2i", 0.4015, 0.8559, 0.2706]}, "method": {"name": "r²SCAN supercell at one k-point, searched from several starting structures in PBEsol, corrected for its size, and set against HSE06's band edges", "program": "VASP 6.6.1, with our DFT code for the band edges and the permittivity, and pydefect 0.10.1 for the correction", "known_error": "Seven anion vacancies' levels were 0.6 eV from measured ones on average; formation energies were 0.5 eV off for Schottky and Frenkel pairs, nearly all in halides, and a like calculation of neutral oxygen vacancies was 0.8 eV off."}, "notes": ["The remaining notes are on the crystal's structure and ground state.", "The gap in r²SCAN is typically 20 to 30% too narrow, by our tests."], "caution": "Some of these results are doubtful; see the notes after them.", "values": {"stable_charges": null, "transition_levels": null, "formation_energy_with_fermi_level_at_valence_band_top_eV": null, "formation_energy_with_fermi_level_in_mid_gap_eV": null}, "structure": {"cell": {"a": 6.805, "b": 6.953, "c": 9.473, "alpha": 95.74, "beta": 108.68, "gamma": 95}, "sites": [["Ca", "2i", 0.1825, 0.2792, 0.3446], ["Ca", "2i", 0.2427, 0.096, 0.6801], ["Ca", "2i", 0.2676, 0.847, 0.0082], ["H", "2i", 0.0211, 0.4006, 0.6538], ["H", "2i", 0.0862, 0.4694, 0.8796], ["Si", "2i", 0.2705, 0.8023, 0.3759], ["Si", "2i", 0.2762, 0.304, 0.0489], ["Si", "2i", 0.3289, 0.6239, 0.661], ["O", "2i", 0.089, 0.1919, 0.0884], ["O", "2i", 0.0899, 0.6079, 0.2947], ["O", "2i", 0.1477, 0.9748, 0.4193], ["O", "2i", 0.1972, 0.7697, 0.7254], ["O", "2i", 0.2061, 0.4079, 0.5926], ["O", "2i", 0.2118, 0.5008, 0.9693], ["O", "2i", 0.3661, 0.1594, 0.9481], ["O", "2i", 0.4015, 0.8559, 0.2706], ["O", "2i", 0.4136, 0.7212, 0.5323], ["O", "2i", 0.4466, 0.3949, 0.2136]], "relaxed_in": "r²SCAN", "starting_structure": "a measured one from the Crystallography Open Database"}, "ground_state": {"method": "r²SCAN", "program": "our DFT code", "energy_above_hull_meV_per_atom": 0, "magnetic_order": "none"}, "notes_on_the_results": {"notes": ["Charges from +2 to 0 were calculated, in a supercell of 108 atoms whose images lie 10.1 Å apart. There, at one mean-value k-point, away from Γ, VASP relaxed eight defect structures with PBEsol, and then, with r²SCAN, the best at each charge that the defect held. A relaxation stops, often at its first step in the second functional, once it is predicted to gain under 4 meV more in the first or 8 meV in the second, and that gain is counted. One that runs out of steps may have up to 50 meV left. The size correction (after Kumagai and Oba) uses a static permittivity of 7.1 to 8.1 by axis. Of three sites it is on the one that is lowest at a charge of +2, by 0.10 and 0.91 eV in PBEsol. Its other charges were started only there, and on another site its levels may differ. Of the ten sites that O has, only three were calculated.", "The band edges are HSE06's, by our DFT code, 6.6 eV apart. Aligned by the mean electrostatic potential, HSE06's valence-band top lies 0.81 eV below r²SCAN's, and its conduction-band bottom 0.30 eV above r²SCAN's, whose gap is 5.52 eV with the supercell's settings. Unless it is said below, a deep level stays put while those edges move, so its depth changes by that edge's shift.", "The defect's levels aren't settled, since at a charge of +1 a run didn't finish or didn't settle.", "The study goes on without counting those runs of the defect, so none of the numbers below is settled. As the Fermi level rises through the gap, the defect's charge goes from +2 to +1, then 0. (+2/+1) lies 2.83 eV above the valence-band top and 3.80 eV below the conduction-band bottom. (+1/0) lies 2.92 eV above the valence-band top and 3.71 eV below the conduction-band bottom.", "At a charge of +2, its nearest Si (at first 1.59 Å away) moves about 0.9 Å outwards. At a charge of +1, with one unpaired electron and 64% of the atoms' spin on one Si and one O, its nearest Si (at first 1.59 Å away) moves about 0.1 Å outwards. At a charge of 0, its nearest Si (at first 1.59 Å away) moves about 0.2 Å inwards.", "Formation energy, not settled: 4.16 eV with the Fermi level in mid-gap (−1.59 eV at the valence-band top and 4.16 eV at the conduction-band bottom), under the conditions of growth that favour the defect most, with a chemical potential, counted from the element at 0 K, of −1.74 eV for O, in equilibrium with H₂ gas at 1000 K and 1 bar and solid CaSiO₃ from the Materials Project. Under the conditions that favour it least, it costs 0.64 eV more. Where the energy is below zero, the defect would form until it had moved the Fermi level.", "At a charge of +1 the defect can capture an electron from the conduction-band bottom, which frees 3.71 eV. Its luminescence isn't settled, since its levels aren't, so these numbers are only for information. The atoms then move, by 2.7 amu^½ Å in mass-weighted distance, and give 1.74 eV to phonons, so the emission peaks at 1.97 eV. Of that relaxation, 0.42 eV is the correction for the cell's size, mostly for the ions' polarisation beyond it. The motion and its forces are only those within the cell. By the forces that set off that motion, the phonons' mean energy is 74 meV, and so the Huang–Rhys factor is 24. That makes the band 0.84 eV wide at half its height in the cold, and 0.89 eV at 300 K. The two states' parabolas cross 0.56 eV up, which is the classical barrier to capture without light. Any error in HSE06's gap passes into these energies.", "At a charge of +1 at least one starting structure didn't settle, or rearranged the whole cell, and is left out. No run was made at a negative charge, since the search stops where PBEsol shows no level of the defect's own for more electrons, so such a state isn't ruled out."]}, "run_times": {"this_property": ["Our DFT code, r²SCAN single point (36 atoms, 24 k-points): 10 s on 16 vCPUs (AMD EPYC).", "Our DFT code, HSE06 single point (36 atoms, 12 k-points): 99 s on 16 vCPUs (Intel Xeon).", "Our DFT code, r²SCAN single point with band energies (36 atoms, 60 k-points, bands at 4 k-points): 14 s on 16 vCPUs (AMD EPYC).", "Our DFT code, r²SCAN DFPT Γ-point phonons, permittivity and Born charges with their ground state (36 atoms, 24 k-points, further k-points of its own for the field's response): 2.1 min on 16 vCPUs (Intel Xeon).", "pydefect, finite-size charge corrections, 7 runs: 2 to 4 s each on 4 vCPUs (AMD EPYC), summing to 19 s.", "Its runs, timed or not, include those on the perfect crystal, and any on an element, but not those behind its hull of competing phases."]}}